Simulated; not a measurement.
{"series": "A free film of ZrO2 with faces that come from the fluorite cube's {111}, 8 layers of cations thick, with its lattice free, bare", "what_changes": "the phase and its face", "about": "These values are gathered from the members' own records, and the series may have further members that aren't given here. A pair of members is compared in the methods that have both. The methods disagree on it if two put it in opposite orders, each by more than any stated margin, and it's otherwise too close to tell if one is within that margin. Signs are counted likewise. A percentage is null where the mean size is within the margin. Agreement between methods doesn't show that they're right.", "quantities": [{"quantity": "the mean surface energy of its two faces, in J/m²", "methods_and_checks": ["Single points, in VASP unless another code is named, on r²SCAN+rVV10 structures that the learned potential PET-MAD searched, at 0 K with static nuclei. One-shot HSE06 is HSE06's energy and levels on r²SCAN+rVV10's orbitals, without self-consistency. r²SCAN+rVV10's bare surface energies, as means over Wulff shapes, against 17 measured on oxides, nearly all by calorimetry on powders: 28% off on average (our mark is 25%), and 7 are too large in size; the changes between them are 79% off (mark 50%), and 37 of 49 go the right way. This missed our marks. The measurements disagree too: monoclinic ZrO2 has 3.45 J/m² by its heat of solution (Radha et al., 2009), and 1.93 by that of adsorbing water (Drazin and Castro, 2015). r²SCAN+rVV10's shifts of the outer atoms, against 18 from diffraction on TiO2, Al2O3, MgO and ZnO: 64% off on average (our mark is 40%), and 12 are too large in size; 16 of 18 have the right sign. This missed our marks. A search with twice the effort, from another seed, found a lower form, by over 0.02 J/m², in 0 of 40 bare films that keep their phase. The largest gain was 0.00 J/m², or 0% of their mean surface energy. The records give the forms so found, but a film with no such start may have missed as much."], "members": [{"member": "monoclinic (P2₁/c), (-111)", "r²SCAN+rVV10": 1.343, "r²SCAN": 1.133, "PBEsol": 1.043, "LDA": 1.213, "one-shot HSE06": 1.021}, {"member": "monoclinic (P2₁/c), (111)", "note": "A triplet of the film was tried, and didn't converge.", "r²SCAN+rVV10": 1.53, "r²SCAN": 1.314, "PBEsol": 1.235, "LDA": 1.432, "one-shot HSE06": 1.192}, {"member": "polar orthorhombic (Pca2₁), (111)", "note": "Its faces have over 11 μC/cm² of uncancelled charge."}, {"member": "tetragonal (P4₂/nmc), (101)", "r²SCAN+rVV10": 1.369, "r²SCAN": 1.175, "PBEsol": 1.072, "LDA": 1.205, "one-shot HSE06": 1.048}], "agreement": {"margin": 0.02, "all methods": {"on_each_member's_sign": {"agree": 3, "disagree": 0}, "on_each_pair's_order": {"agree": 2, "disagree": 0, "too_close_to_tell": 1}}, "r²SCAN against r²SCAN+rVV10": {"on_each_member's_sign": {"agree": 3, "disagree": 0}, "on_each_pair's_order": {"agree": 3, "disagree": 0}, "mean_difference": -0.207, "mean_absolute_difference_as_percent_of_the_mean_size": 14.6, "mean_absolute_difference_in_changes_between_members_as_percent_of_their_mean_size": 11.8}, "PBEsol against r²SCAN+rVV10": {"on_each_member's_sign": {"agree": 3, "disagree": 0}, "on_each_pair's_order": {"agree": 3, "disagree": 0}, "mean_difference": -0.297, "mean_absolute_difference_as_percent_of_the_mean_size": 21.0, "mean_absolute_difference_in_changes_between_members_as_percent_of_their_mean_size": 2.7}, "LDA against r²SCAN+rVV10": {"on_each_member's_sign": {"agree": 3, "disagree": 0}, "on_each_pair's_order": {"agree": 2, "disagree": 0, "too_close_to_tell": 1}, "mean_difference": -0.131, "mean_absolute_difference_as_percent_of_the_mean_size": 9.2, "mean_absolute_difference_in_changes_between_members_as_percent_of_their_mean_size": 35.3}, "one-shot HSE06 against r²SCAN+rVV10": {"on_each_member's_sign": {"agree": 3, "disagree": 0}, "on_each_pair's_order": {"agree": 3, "disagree": 0}, "mean_difference": -0.327, "mean_absolute_difference_as_percent_of_the_mean_size": 23.1, "mean_absolute_difference_in_changes_between_members_as_percent_of_their_mean_size": 9.1}}}, {"quantity": "the film's energy over the compound's usual crystal, in meV per cation", "methods_and_checks": ["Single points, in VASP unless another code is named, on r²SCAN+rVV10 structures that the learned potential PET-MAD searched, at 0 K with static nuclei. One-shot HSE06 is HSE06's energy and levels on r²SCAN+rVV10's orbitals, without self-consistency. r²SCAN+rVV10's bare surface energies, as means over Wulff shapes, against 17 measured on oxides, nearly all by calorimetry on powders: 28% off on average (our mark is 25%), and 7 are too large in size; the changes between them are 79% off (mark 50%), and 37 of 49 go the right way. This missed our marks. The measurements disagree too: monoclinic ZrO2 has 3.45 J/m² by its heat of solution (Radha et al., 2009), and 1.93 by that of adsorbing water (Drazin and Castro, 2015). r²SCAN+rVV10's shifts of the outer atoms, against 18 from diffraction on TiO2, Al2O3, MgO and ZnO: 64% off on average (our mark is 40%), and 12 are too large in size; 16 of 18 have the right sign. This missed our marks. A search with twice the effort, from another seed, found a lower form, by over 0.02 J/m², in 0 of 40 bare films that keep their phase. The largest gain was 0.00 J/m², or 0% of their mean surface energy. The records give the forms so found, but a film with no such start may have missed as much."], "members": [{"member": "monoclinic (P2₁/c), (-111)", "r²SCAN+rVV10": 232.5, "r²SCAN": 196.2, "PBEsol": 180.6, "LDA": 210.1, "one-shot HSE06": 176.8}, {"member": "monoclinic (P2₁/c), (111)", "note": "A triplet of the film was tried, and didn't converge.", "r²SCAN+rVV10": 294.9, "r²SCAN": 253.2, "PBEsol": 238.0, "LDA": 276.1, "one-shot HSE06": 229.8}, {"member": "polar orthorhombic (Pca2₁), (111)", "note": "Its faces have over 11 μC/cm² of uncancelled charge.", "r²SCAN+rVV10": 332.5, "r²SCAN": 305.1, "PBEsol": 293.9, "LDA": 320.2, "one-shot HSE06": 294.9}, {"member": "tetragonal (P4₂/nmc), (101)", "r²SCAN+rVV10": 303.8, "r²SCAN": 288.1, "PBEsol": 268.8, "LDA": 268.5, "one-shot HSE06": 282.5}], "agreement": {"margin": 3.0, "all methods": {"on_each_member's_sign": {"agree": 4, "disagree": 0}, "on_each_pair's_order": {"agree": 5, "disagree": 1}}, "r²SCAN against r²SCAN+rVV10": {"on_each_member's_sign": {"agree": 4, "disagree": 0}, "on_each_pair's_order": {"agree": 6, "disagree": 0}, "mean_difference": -30.3, "mean_absolute_difference_as_percent_of_the_mean_size": 10.4, "mean_absolute_difference_in_changes_between_members_as_percent_of_their_mean_size": 28.1}, "PBEsol against r²SCAN+rVV10": {"on_each_member's_sign": {"agree": 4, "disagree": 0}, "on_each_pair's_order": {"agree": 6, "disagree": 0}, "mean_difference": -45.6, "mean_absolute_difference_as_percent_of_the_mean_size": 15.7, "mean_absolute_difference_in_changes_between_members_as_percent_of_their_mean_size": 25.6}, "LDA against r²SCAN+rVV10": {"on_each_member's_sign": {"agree": 4, "disagree": 0}, "on_each_pair's_order": {"agree": 5, "disagree": 1}, "mean_difference": -22.2, "mean_absolute_difference_as_percent_of_the_mean_size": 7.6, "mean_absolute_difference_in_changes_between_members_as_percent_of_their_mean_size": 23.5}, "one-shot HSE06 against r²SCAN+rVV10": {"on_each_member's_sign": {"agree": 4, "disagree": 0}, "on_each_pair's_order": {"agree": 6, "disagree": 0}, "mean_difference": -44.9, "mean_absolute_difference_as_percent_of_the_mean_size": 15.4, "mean_absolute_difference_in_changes_between_members_as_percent_of_their_mean_size": 48.4}}}, {"quantity": "the film's gap, in eV", "methods_and_checks": ["Single points, in VASP unless another code is named, on r²SCAN+rVV10 structures that the learned potential PET-MAD searched, at 0 K with static nuclei. One-shot HSE06 is HSE06's energy and levels on r²SCAN+rVV10's orbitals, without self-consistency. The crystals' ionisation energies in HSE06, one-shot or self-consistent, against 9 from photoemission on oxides and GaN: 7% off on average (our mark is 10%), and 3 are too large in size; the changes between them are 71% off (mark 50%), and 24 of 27 go the right way. This missed our marks. A search with twice the effort, from another seed, found a lower form, by over 0.02 J/m², in 0 of 40 bare films that keep their phase. The largest gain was 0.00 J/m², or 0% of their mean surface energy. The records give the forms so found, but a film with no such start may have missed as much. One-shot gaps are wider than self-consistent ones by 10% in TiO2, 32% in CeO2, and within 5% of them in our other compounds that had both."], "members": [{"member": "monoclinic (P2₁/c), (-111)", "r²SCAN+rVV10": 3.85, "one-shot HSE06": 5.03}, {"member": "monoclinic (P2₁/c), (111)", "note": "A triplet of the film was tried, and didn't converge.", "r²SCAN+rVV10": 4.12, "one-shot HSE06": 5.31}, {"member": "polar orthorhombic (Pca2₁), (111)", "note": "Its faces have over 11 μC/cm² of uncancelled charge.", "r²SCAN+rVV10": 1.69, "one-shot HSE06": 2.89}, {"member": "tetragonal (P4₂/nmc), (101)", "r²SCAN+rVV10": 4.26, "one-shot HSE06": 5.49}], "agreement": {"margin": 0.05, "one-shot HSE06 against r²SCAN+rVV10": {"on_each_member's_sign": {"agree": 4, "disagree": 0}, "on_each_pair's_order": {"agree": 6, "disagree": 0}, "mean_difference": 1.2, "mean_absolute_difference_as_percent_of_the_mean_size": 34.5, "mean_absolute_difference_in_changes_between_members_as_percent_of_their_mean_size": 2.0}}}, {"quantity": "the crystal's ionisation energy through the film's faces, as their mean, in eV", "methods_and_checks": ["Single points, in VASP unless another code is named, on r²SCAN+rVV10 structures that the learned potential PET-MAD searched, at 0 K with static nuclei. One-shot HSE06 is HSE06's energy and levels on r²SCAN+rVV10's orbitals, without self-consistency. The crystals' ionisation energies in HSE06, one-shot or self-consistent, against 9 from photoemission on oxides and GaN: 7% off on average (our mark is 10%), and 3 are too large in size; the changes between them are 71% off (mark 50%), and 24 of 27 go the right way. This missed our marks. A search with twice the effort, from another seed, found a lower form, by over 0.02 J/m², in 0 of 40 bare films that keep their phase. The largest gain was 0.00 J/m², or 0% of their mean surface energy. The records give the forms so found, but a film with no such start may have missed as much. One-shot gaps are wider than self-consistent ones by 10% in TiO2, 32% in CeO2, and within 5% of them in our other compounds that had both."], "members": [{"member": "monoclinic (P2₁/c), (-111)", "r²SCAN+rVV10": 7.17, "one-shot HSE06": 7.9}, {"member": "monoclinic (P2₁/c), (111)", "note": "A triplet of the film was tried, and didn't converge.", "r²SCAN+rVV10": 7.23, "one-shot HSE06": 7.95}, {"member": "polar orthorhombic (Pca2₁), (111)", "note": "Its faces have over 11 μC/cm² of uncancelled charge."}, {"member": "tetragonal (P4₂/nmc), (101)", "r²SCAN+rVV10": 7.64, "one-shot HSE06": 8.36}], "agreement": {"margin": 0.05, "one-shot HSE06 against r²SCAN+rVV10": {"on_each_member's_sign": {"agree": 3, "disagree": 0}, "on_each_pair's_order": {"agree": 2, "disagree": 0, "too_close_to_tell": 1}, "mean_difference": 0.723, "mean_absolute_difference_as_percent_of_the_mean_size": 9.8, "mean_absolute_difference_in_changes_between_members_as_percent_of_their_mean_size": 2.1}}}, {"quantity": "the mean strain of the free lattice, in per cent", "methods_and_checks": ["Single points, in VASP unless another code is named, on r²SCAN+rVV10 structures that the learned potential PET-MAD searched, at 0 K with static nuclei. One-shot HSE06 is HSE06's energy and levels on r²SCAN+rVV10's orbitals, without self-consistency. It hasn't been checked against measurements. A search with twice the effort, from another seed, found a lower form, by over 0.02 J/m², in 0 of 40 bare films that keep their phase. The largest gain was 0.00 J/m², or 0% of their mean surface energy. The records give the forms so found, but a film with no such start may have missed as much."], "members": [{"member": "monoclinic (P2₁/c), (-111)", "r²SCAN+rVV10": -0.59}, {"member": "monoclinic (P2₁/c), (111)", "note": "A triplet of the film was tried, and didn't converge.", "r²SCAN+rVV10": -0.65}, {"member": "polar orthorhombic (Pca2₁), (111)", "note": "Its faces have over 11 μC/cm² of uncancelled charge.", "r²SCAN+rVV10": -0.55}, {"member": "tetragonal (P4₂/nmc), (101)", "r²SCAN+rVV10": -1.92}]}]}